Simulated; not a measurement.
{"material": "amorphous P₀.₈Ti₀.₂O₂.₄ on Si", "family": "amorphous insulators on silicon, germanium and other cubic channels", "design": {"channel": "Si", "host": "P", "guest": "Ti", "share": 0.2, "nitrogen": 0}, "what": "one periodic stack of amorphous P₀.₈Ti₀.₂O₂.₄ and Si(001), with two interfaces", "formula": "Ti7O100P28Si88", "method": "A stack is periodic, with two abrupt interfaces on Si(001), and has no native oxide, interlayer, hydrogen or fixed charge. The insulator has just enough extra anions to take the electrons of the faces' cut bonds. The insulator was melted and quenched between the faces by the learned potential PET-MAD, with every mass set to 25 u, under restraints that keep the channel whole, its back bonds free of anions, the anions apart and the film unpolarised. Then r²SCAN relaxed it for up to about eight steps at one k-point, with the channel's inner planes held, and lined up the two sides by the potentials at their atoms. The insulator's edges are medians over 6 cells of the glass alone, which PET-MAD quenched and r²SCAN relaxed. They are from PBE0 with 1/ε∞ of exact exchange, in one snapshot of PET-MAD's zero-point and 300 K vibrations. The channel's edges are HSE06's at r²SCAN's lattice, with the valence edge raised as spin–orbit coupling raises r²SCAN's. The code is our DFT code, but for the channel's lattice and spin–orbit shift and the glass's ε∞, which are VASP's.", "check_against_measurements": {"summary": "This method failed its check, against internal photoemission from one group on 12 channels and photoemission from seven groups on silicon. Between channels, a change in the insulator's conduction edge over the channel's valence edge was 0.68 eV off (root mean square), where 0.5 was allowed and predicting no change gives 0.70. A change of insulator was 0.69 eV off for electrons, against 0.64, and 0.87 for holes, against 0.92. Without silica, both were about twice as far off as predicting no change. Against internal photoemission, the conduction edges of insulators other than silica lay 0.5 eV too low on silicon, on average, and 0.5 eV too high on germanium. Barriers for holes were 0.7 eV too high on average, and Al₂O₃'s and HfO₂'s on silicon 0.9 to 2.3 eV too high. Nine of the alloy channels weren't compared, SiGe among them. The channel's gap, which the barrier for electrons subtracts, is unchecked, as are the density, the permittivity and the bonds.", "properties": {}}, "caveats": ["The potential feels no long-range field, and it sets where the ions near the interface end up, and so the interface's dipole. Melting eight pairs again in r²SCAN moved their mean barriers by up to 0.7 eV, and the standard errors leave that out.", "A stack has a gap if r²SCAN gives it over 0.3 eV at its one k-point. The others are averaged in, and the mean is unsound if they are the majority.", "By our own rule, a cell is partly crystallised if its cations' strongest Bragg peak is over half a perfect crystal's. Glassy ones have 0.15 to 0.4 of it, and some lie between.", "The hybrid's gaps of these glasses can miss those of real films by about 2 eV either way. Silica's is 9.9 eV against a measured 8.9 (Afanas'ev and Stesmans, 2000)."], "this_stack": {"electron_barrier_ev": null, "hole_barrier_ev": null, "r2scan_gap_at_one_k_point_ev": 0.055}, "mean_of_all_stacks": {"electron_barrier_ev": null, "hole_barrier_ev": null, "percent_with_a_gap": 0.0}, "partly_crystallised": false, "strongest_bragg_peak_of_the_cations": 0.336, "mean_atom_of_the_channel_faces": {"bonds_to_insulator_anions": 2.125, "bonds_to_insulator_cations": 0.0, "bonds_along_the_face": 0.0, "share_with_under_four_bonds": 0.0}, "largest_force_left_ev_angstrom": 0.413, "quench_ps": 13.8, "structure_from_learned_potential": {"lattice_angstrom": [[10.88, 0.0, 0.0], [0.0, 10.88, 0.0], [0.0, 0.0, 36.281]], "sites_fractional": [["Si", 0.0273, 0.0277, 0.372], ["Si", 0.2285, 0.2334, 0.3717], ["Si", 0.0262, 0.5202, 0.3718], ["Si", 0.2642, 0.7793, 0.3735], ["Si", 0.4867, 0.9725, 0.3739], ["Si", 0.7688, 0.2505, 0.3813], ["Si", 0.5027, 0.5364, 0.3806], ["Si", 0.7293, 0.726, 0.3785], ["Si", 0.1156, 0.3685, 0.3343], ["Si", 0.3826, 0.127, 0.3387], ["Si", 0.1266, 0.8822, 0.3347], ["Si", 0.3695, 0.6287, 0.3376], ["Si", 0.6288, 0.3839, 0.3452], ["Si", 0.8735, 0.1271, 0.3373], ["Si", 0.6289, 0.8671, 0.3372], ["Si", 0.8805, 0.6349, 0.3379], ["Si", 0.9938, 0.2461, 0.2979], ["Si", 0.2569, 0.0057, 0.2993], ["Si", 0.0008, 0.7552, 0.2991], ["Si", 0.2478, 0.4977, 0.3004], ["Si", 0.5079, 0.257, 0.3029], ["Si", 0.7499, 0.9981, 0.3007], ["Si", 0.4986, 0.7488, 0.2996], ["Si", 0.7523, 0.5014, 0.3025], ["Si", 0.125, 0.125, 0.2624], ["Si", 0.375, 0.375, 0.2624], ["Si", 0.125, 0.625, 0.2624], ["Si", 0.375, 0.875, 0.2624], ["Si", 0.625, 0.125, 0.2624], ["Si", 0.875, 0.375, 0.2624], ["Si", 0.625, 0.625, 0.2624], ["Si", 0.875, 0.875, 0.2624], ["Si", 0.0, 0.0, 0.2249], ["Si", 0.25, 0.25, 0.2249], ["Si", 0.0, 0.5, 0.2249], ["Si", 0.25, 0.75, 0.2249], ["Si", 0.5, 0.0, 0.2249], ["Si", 0.75, 0.25, 0.2249], ["Si", 0.5, 0.5, 0.2249], ["Si", 0.75, 0.75, 0.2249], ["Si", 0.125, 0.375, 0.1874], ["Si", 0.375, 0.125, 0.1874], ["Si", 0.125, 0.875, 0.1874], ["Si", 0.375, 0.625, 0.1874], ["Si", 0.625, 0.375, 0.1874], ["Si", 0.875, 0.125, 0.1874], ["Si", 0.625, 0.875, 0.1874], ["Si", 0.875, 0.625, 0.1874], ["Si", 0.0, 0.25, 0.1499], ["Si", 0.25, 0.0, 0.1499], ["Si", 0.0, 0.75, 0.1499], ["Si", 0.25, 0.5, 0.1499], ["Si", 0.5, 0.25, 0.1499], ["Si", 0.75, 0.0, 0.1499], ["Si", 0.5, 0.75, 0.1499], ["Si", 0.75, 0.5, 0.1499], ["Si", 0.125, 0.125, 0.1125], ["Si", 0.375, 0.375, 0.1125], ["Si", 0.125, 0.625, 0.1125], ["Si", 0.375, 0.875, 0.1125], ["Si", 0.625, 0.125, 0.1125], ["Si", 0.875, 0.375, 0.1125], ["Si", 0.625, 0.625, 0.1125], ["Si", 0.875, 0.875, 0.1125], ["Si", 0.0042, 0.9918, 0.0738], ["Si", 0.2542, 0.2442, 0.0761], ["Si", 0.0016, 0.5015, 0.0742], ["Si", 0.2521, 0.7454, 0.0729], ["Si", 0.4992, 0.9987, 0.0747], ["Si", 0.7522, 0.2461, 0.0761], ["Si", 0.5027, 0.4996, 0.0745], ["Si", 0.7472, 0.7511, 0.074], ["Si", 0.1372, 0.3722, 0.0395], ["Si", 0.3664, 0.1151, 0.0368], ["Si", 0.1267, 0.867, 0.0334], ["Si", 0.3785, 0.6155, 0.0339], ["Si", 0.6163, 0.3589, 0.0396], ["Si", 0.871, 0.1139, 0.0394], ["Si", 0.628, 0.88, 0.0359], ["Si", 0.8621, 0.6183, 0.0365], ["Si", 0.9825, 0.2644, 0.0085], ["Si", 0.2554, 0.9883, 0.9901], ["Si", 0.0084, 0.7163, 1.0], ["Si", 0.2987, 0.4417, 0.9989], ["Si", 0.5009, 0.2237, 0.998], ["Si", 0.7237, 0.0278, 0.9948], ["Si", 0.4701, 0.7821, 0.0016], ["Si", 0.762, 0.4565, 0.0025], ["O", 0.6186, 0.6298, 0.3894], ["O", 0.1335, 0.1244, 0.3849], ["O", 0.9912, 0.5756, 0.7926], ["O", 0.3645, 0.8848, 0.9953], ["O", 0.5441, 0.6353, 0.7404], ["O", 0.7896, 0.7857, 0.4145], ["P", 0.4042, 0.6061, 0.7353], ["O", 0.7315, 0.5073, 0.759], ["O", 0.9232, 0.3609, 0.781], ["O", 0.2389, 0.4695, 0.9578], ["O", 0.8695, 0.205, 0.8383], ["O", 0.404, 0.3426, 0.9883], ["O", 0.6713, 0.1672, 0.4042], ["O", 0.6284, 0.2521, 0.8474], ["O", 0.1833, 0.6053, 0.4586], ["O", 0.9558, 0.9635, 0.4883], ["O", 0.7795, 0.621, 0.8193], ["O", 0.8399, 0.1818, 0.7313], ["O", 0.8724, 0.4171, 0.4689], ["Ti", 0.6663, 0.648, 0.7774], ["O", 0.8951, 0.1726, 0.5169], ["P", 0.9397, 0.3966, 0.435], ["O", 0.4648, 0.9496, 0.9159], ["O", 0.8953, 0.2398, 0.9166], ["O", 0.7503, 0.0016, 0.4463], ["O", 0.2913, 0.9989, 0.797], ["O", 0.6174, 0.7843, 0.9034], ["O", 0.4706, 0.1375, 0.8143], ["O", 0.7135, 0.4742, 0.9606], ["O", 0.069, 0.0328, 0.5472], ["P", 0.022, 0.2733, 0.9286], ["O", 0.5273, 0.6579, 0.8117], ["P", 0.3939, 0.418, 0.5068], ["O", 0.0152, 0.1923, 0.6797], ["Ti", 0.7543, 0.2177, 0.8782], ["P", 0.1185, 0.5333, 0.9446], ["O", 0.9461, 0.9022, 0.7497], ["P", 0.5541, 0.3302, 0.6046], ["O", 0.4149, 0.2607, 0.5927], ["O", 0.7245, 0.7331, 0.9664], ["P", 0.1927, 0.0825, 0.5304], ["P", 0.6158, 0.2449, 0.6774], ["O", 0.034, 0.0445, 0.8509], ["O", 0.6408, 0.2649, 0.7805], ["P", 0.3216, 0.1159, 0.8139], ["O", 0.9402, 0.7848, 0.8119], ["Ti", 0.2441, 0.46, 0.4291], ["O", 0.5706, 0.1388, 0.4675], ["P", 0.7349, 0.735, 0.9262], ["O", 0.2977, 0.9977, 0.5259], ["O", 0.3092, 0.4176, 0.5467], ["O", 0.8805, 0.2887, 0.4091], ["P", 0.9852, 0.0778, 0.5105], ["O", 0.4413, 0.8207, 0.4884], ["O", 0.8345, 0.8292, 0.9125], ["O", 0.3755, 0.8762, 0.381], ["P", 0.675, 0.4886, 0.919], ["O", 0.4585, 0.3666, 0.8137], ["O", 0.6253, 0.973, 0.9597], ["O", 0.2216, 0.8942, 0.8793], ["O", 0.0458, 0.225, 0.9686], ["O", 0.5565, 0.4438, 0.584], ["P", 0.917, 0.6448, 0.8248], ["O", 0.7904, 0.0524, 0.6102], ["P", 0.388, 0.6693, 0.8078], ["O", 0.3504, 0.7015, 0.7677], ["Ti", 0.7647, 0.3493, 0.7481], ["P", 0.0375, 0.4356, 0.7887], ["O", 0.3453, 0.7833, 0.8313], ["O", 0.9702, 0.969, 0.409], ["O", 0.8468, 0.9856, 0.9665], ["Ti", 0.8856, 0.8903, 0.4433], ["O", 0.3153, 0.5585, 0.8211], ["O", 0.7616, 0.6093, 0.908], ["P", 0.8737, 0.8688, 0.7815], ["O", 0.4625, 0.1425, 0.9564], ["O", 0.2712, 0.2339, 0.7962], ["O", 0.5454, 0.1338, 0.6838], ["O", 0.1182, 0.4039, 0.8222], ["P", 0.5486, 0.2627, 0.8119], ["O", 0.4321, 0.2732, 0.5208], ["P", 0.351, 0.2839, 0.5561], ["O", 0.6458, 0.3328, 0.709], ["O", 0.079, 0.3736, 0.4347], ["O", 0.2361, 0.1967, 0.5553], ["O", 0.8886, 0.3798, 0.7072], ["O", 0.5446, 0.3356, 0.6474], ["O", 0.6501, 0.163, 0.9957], ["O", 0.545, 0.5192, 0.9153], ["O", 0.7457, 0.2259, 0.6572], ["P", 0.8976, 0.0653, 0.8426], ["O", 0.1397, 0.4365, 0.759], ["P", 0.3459, 0.9059, 0.4764], ["O", 0.9688, 0.6258, 0.8614], ["O", 0.2793, 0.117, 0.857], ["P", 0.9195, 0.2442, 0.7025], ["O", 0.2035, 0.8257, 0.4804], ["O", 0.1242, 0.1303, 0.4948], ["O", 0.7318, 0.386, 0.8972], ["P", 0.5484, 0.0573, 0.9347], ["O", 0.3868, 0.7418, 0.8965], ["O", 0.9247, 0.506, 0.4053], ["O", 0.6422, 0.2235, 0.5953], ["O", 0.1238, 0.2222, 0.9051], ["O", 0.2251, 0.0247, 0.9489], ["O", 0.1342, 0.6308, 0.918], ["P", 0.9223, 0.9048, 0.9401], ["P", 0.1448, 0.7367, 0.4522], ["O", 0.0065, 0.7583, 0.451], ["O", 0.4912, 0.5075, 0.5043], ["P", 0.2514, 0.7625, 0.8662], ["Ti", 0.2806, 0.4082, 0.7926], ["O", 0.3758, 0.4794, 0.754], ["O", 0.013, 0.9741, 0.9188], ["O", 0.3499, 0.6305, 0.6996], ["O", 0.5455, 0.989, 0.4149], ["O", 0.2864, 0.3152, 0.4037], ["O", 0.4055, 0.5184, 0.4138], ["O", 0.9768, 0.7991, 0.9633], ["O", 0.1625, 0.5501, 0.3879], ["O", 0.8807, 0.3671, 0.9976], ["O", 0.8526, 0.9921, 0.8081], ["O", 0.4867, 0.7491, 0.9568], ["P", 0.6346, 0.0774, 0.4376], ["P", 0.4836, 0.8045, 0.9184], ["O", 0.8725, 0.2764, 0.6018], ["O", 0.622, 0.1289, 0.9079], ["O", 0.3014, 0.3974, 0.4764], ["O", 0.1977, 0.7784, 0.4137], ["O", 0.0612, 0.5829, 0.9822], ["Ti", 0.1633, 0.0524, 0.8887], ["P", 0.7804, 0.1862, 0.6138], ["O", 0.8077, 0.041, 0.8747], ["O", 0.033, 0.4212, 0.9317], ["O", 0.7469, 0.8071, 0.775]]}, "structure_after_r2scan": {"lattice_angstrom": [[10.88, 0.0, 0.0], [0.0, 10.88, 0.0], [0.0, 0.0, 36.281]], "sites_fractional": [["Si", 0.0274, 0.0256, 0.3732], ["Si", 0.2282, 0.2334, 0.3722], ["Si", 0.0277, 0.5195, 0.3734], ["Si", 0.2654, 0.7754, 0.3742], ["Si", 0.4851, 0.9721, 0.3743], ["Si", 0.7682, 0.2469, 0.3807], ["Si", 0.5014, 0.533, 0.3814], ["Si", 0.7282, 0.7229, 0.3788], ["Si", 0.1153, 0.3691, 0.3343], ["Si", 0.3816, 0.1264, 0.3382], ["Si", 0.126, 0.879, 0.3356], ["Si", 0.3692, 0.6257, 0.3375], ["Si", 0.6287, 0.3813, 0.3453], ["Si", 0.8724, 0.122, 0.3374], ["Si", 0.629, 0.8671, 0.3374], ["Si", 0.8798, 0.6317, 0.338], ["Si", 0.9932, 0.245, 0.2988], ["Si", 0.2553, 0.0036, 0.3], ["Si", 0.9999, 0.7537, 0.2996], ["Si", 0.2473, 0.4972, 0.3002], ["Si", 0.5077, 0.256, 0.3028], ["Si", 0.7491, 0.9964, 0.3004], ["Si", 0.498, 0.7476, 0.3003], ["Si", 0.7508, 0.4996, 0.3028], ["Si", 0.125, 0.125, 0.2624], ["Si", 0.375, 0.375, 0.2624], ["Si", 0.125, 0.625, 0.2624], ["Si", 0.375, 0.875, 0.2624], ["Si", 0.625, 0.125, 0.2624], ["Si", 0.875, 0.375, 0.2624], ["Si", 0.625, 0.625, 0.2624], ["Si", 0.875, 0.875, 0.2624], ["Si", 0.0, 0.0, 0.2249], ["Si", 0.25, 0.25, 0.2249], ["Si", 0.0, 0.5, 0.2249], ["Si", 0.25, 0.75, 0.2249], ["Si", 0.5, 0.0, 0.2249], ["Si", 0.75, 0.25, 0.2249], ["Si", 0.5, 0.5, 0.2249], ["Si", 0.75, 0.75, 0.2249], ["Si", 0.125, 0.375, 0.1874], ["Si", 0.375, 0.125, 0.1874], ["Si", 0.125, 0.875, 0.1874], ["Si", 0.375, 0.625, 0.1874], ["Si", 0.625, 0.375, 0.1874], ["Si", 0.875, 0.125, 0.1874], ["Si", 0.625, 0.875, 0.1874], ["Si", 0.875, 0.625, 0.1874], ["Si", 0.0, 0.25, 0.1499], ["Si", 0.25, 0.0, 0.1499], ["Si", 0.0, 0.75, 0.1499], ["Si", 0.25, 0.5, 0.1499], ["Si", 0.5, 0.25, 0.1499], ["Si", 0.75, 0.0, 0.1499], ["Si", 0.5, 0.75, 0.1499], ["Si", 0.75, 0.5, 0.1499], ["Si", 0.125, 0.125, 0.1125], ["Si", 0.375, 0.375, 0.1125], ["Si", 0.125, 0.625, 0.1125], ["Si", 0.375, 0.875, 0.1125], ["Si", 0.625, 0.125, 0.1125], ["Si", 0.875, 0.375, 0.1125], ["Si", 0.625, 0.625, 0.1125], ["Si", 0.875, 0.875, 0.1125], ["Si", 0.9984, 0.9966, 0.0741], ["Si", 0.2477, 0.2518, 0.0767], ["Si", 0.0002, 0.5039, 0.073], ["Si", 0.2541, 0.7423, 0.074], ["Si", 0.5053, 0.996, 0.0757], ["Si", 0.7539, 0.2455, 0.076], ["Si", 0.4991, 0.5029, 0.0747], ["Si", 0.7465, 0.7541, 0.073], ["Si", 0.1331, 0.374, 0.0368], ["Si", 0.3753, 0.1252, 0.0434], ["Si", 0.1198, 0.8616, 0.0389], ["Si", 0.3798, 0.6206, 0.0326], ["Si", 0.619, 0.3655, 0.0416], ["Si", 0.8729, 0.1202, 0.0367], ["Si", 0.6289, 0.8836, 0.0333], ["Si", 0.8635, 0.6259, 0.0344], ["Si", 0.9807, 0.2704, 0.0032], ["Si", 0.2495, 0.995, 0.0057], ["Si", 0.0065, 0.7311, 0.9967], ["Si", 0.2955, 0.4503, 0.9989], ["Si", 0.4938, 0.229, 0.9995], ["Si", 0.7215, 0.0386, 0.9935], ["Si", 0.4659, 0.7914, 0.9997], ["Si", 0.7587, 0.4649, 0.0026], ["O", 0.6162, 0.6284, 0.389], ["O", 0.1317, 0.1258, 0.3846], ["O", 0.9774, 0.6242, 0.794], ["O", 0.3604, 0.895, 0.0013], ["O", 0.5409, 0.6808, 0.7339], ["O", 0.7907, 0.779, 0.4148], ["P", 0.4005, 0.6624, 0.7271], ["O", 0.7291, 0.5506, 0.7528], ["O", 0.916, 0.4104, 0.7784], ["O", 0.2372, 0.4748, 0.9574], ["O", 0.8225, 0.2419, 0.8317], ["O", 0.4054, 0.3527, 0.9905], ["O", 0.6688, 0.1743, 0.4057], ["O", 0.5844, 0.2741, 0.8455], ["O", 0.1854, 0.6014, 0.4597], ["O", 0.9415, 0.948, 0.4907], ["O", 0.758, 0.6558, 0.8163], ["O", 0.8271, 0.2074, 0.7405], ["O", 0.871, 0.3938, 0.4679], ["Ti", 0.6585, 0.6882, 0.7718], ["O", 0.8671, 0.144, 0.5247], ["P", 0.9419, 0.387, 0.4342], ["O", 0.4559, 0.9796, 0.9141], ["O", 0.8827, 0.2785, 0.9071], ["O", 0.7504, 0.9997, 0.4437], ["O", 0.2739, 0.0524, 0.7746], ["O", 0.6054, 0.808, 0.9025], ["O", 0.4479, 0.1852, 0.7991], ["O", 0.7038, 0.4836, 0.9612], ["O", 0.0556, 0.0126, 0.5501], ["P", 0.0089, 0.2973, 0.9219], ["O", 0.5166, 0.7099, 0.805], ["P", 0.3764, 0.409, 0.5105], ["O", 0.0019, 0.1794, 0.6896], ["Ti", 0.719, 0.2513, 0.8754], ["P", 0.1265, 0.5479, 0.9408], ["O", 0.9593, 0.9366, 0.7551], ["P", 0.5101, 0.3341, 0.6114], ["O", 0.3753, 0.2644, 0.5983], ["O", 0.7069, 0.7536, 0.9665], ["P", 0.1735, 0.0734, 0.5327], ["P", 0.5711, 0.2619, 0.6874], ["O", 0.9953, 0.0863, 0.8389], ["O", 0.6305, 0.3251, 0.781], ["P", 0.3019, 0.1705, 0.791], ["O", 0.9107, 0.8264, 0.8159], ["Ti", 0.2455, 0.4562, 0.4307], ["O", 0.5756, 0.1366, 0.4694], ["P", 0.7203, 0.7558, 0.9262], ["O", 0.2855, 0.0013, 0.5258], ["O", 0.2795, 0.412, 0.5478], ["O", 0.8881, 0.2839, 0.4054], ["P", 0.9641, 0.0597, 0.5152], ["O", 0.4404, 0.8399, 0.4835], ["O", 0.8241, 0.8436, 0.9123], ["O", 0.3774, 0.8725, 0.3803], ["P", 0.6517, 0.5122, 0.9217], ["O", 0.4344, 0.4113, 0.8104], ["O", 0.6207, 0.9918, 0.9576], ["O", 0.2253, 0.962, 0.8706], ["O", 0.0264, 0.2411, 0.9608], ["O", 0.5158, 0.45, 0.5921], ["P", 0.8927, 0.6823, 0.8257], ["O", 0.7515, 0.0564, 0.6124], ["P", 0.3783, 0.7249, 0.7999], ["O", 0.3474, 0.7586, 0.7592], ["Ti", 0.757, 0.3908, 0.7465], ["P", 0.0281, 0.4888, 0.7854], ["O", 0.336, 0.8404, 0.8233], ["O", 0.974, 0.9666, 0.4106], ["O", 0.8419, 0.007, 0.9636], ["Ti", 0.8843, 0.8854, 0.4439], ["O", 0.301, 0.6167, 0.8122], ["O", 0.7416, 0.6269, 0.909], ["P", 0.864, 0.903, 0.7808], ["O", 0.4494, 0.1531, 0.9591], ["O", 0.264, 0.2918, 0.7728], ["O", 0.4872, 0.1843, 0.7082], ["O", 0.1167, 0.4455, 0.8157], ["P", 0.5247, 0.3072, 0.8075], ["O", 0.4105, 0.2656, 0.5267], ["P", 0.32, 0.2804, 0.56], ["O", 0.6399, 0.3654, 0.7076], ["O", 0.0817, 0.3685, 0.4343], ["O", 0.209, 0.1892, 0.5585], ["O", 0.8846, 0.3854, 0.7057], ["O", 0.4984, 0.3353, 0.6542], ["O", 0.6418, 0.1734, 0.9959], ["O", 0.5235, 0.5512, 0.9227], ["O", 0.6744, 0.1879, 0.6655], ["P", 0.8547, 0.1044, 0.8354], ["O", 0.1219, 0.5068, 0.7538], ["P", 0.3348, 0.9164, 0.4746], ["O", 0.9363, 0.656, 0.8627], ["O", 0.2393, 0.1779, 0.8323], ["P", 0.9096, 0.2484, 0.7093], ["O", 0.2021, 0.8224, 0.4814], ["O", 0.0963, 0.1234, 0.4988], ["O", 0.6923, 0.4109, 0.896], ["P", 0.5394, 0.0795, 0.9352], ["O", 0.3763, 0.7861, 0.8889], ["O", 0.9259, 0.5023, 0.4067], ["O", 0.5994, 0.2279, 0.6017], ["O", 0.1108, 0.2436, 0.8974], ["O", 0.1792, 0.0556, 0.9736], ["O", 0.1563, 0.6391, 0.9134], ["P", 0.9185, 0.9257, 0.9371], ["P", 0.1467, 0.7329, 0.4529], ["O", 0.0088, 0.7522, 0.4498], ["O", 0.4742, 0.4979, 0.5098], ["P", 0.243, 0.8235, 0.859], ["Ti", 0.2697, 0.4644, 0.7828], ["O", 0.3655, 0.5357, 0.7455], ["O", 0.0023, 0.9913, 0.9126], ["O", 0.3524, 0.6882, 0.6909], ["O", 0.5415, 0.9955, 0.415], ["O", 0.289, 0.3137, 0.4038], ["O", 0.4062, 0.5164, 0.415], ["O", 0.9763, 0.8241, 0.9621], ["O", 0.1632, 0.5525, 0.3887], ["O", 0.8741, 0.3729, 0.9964], ["O", 0.8087, 0.0242, 0.8028], ["O", 0.4588, 0.7775, 0.9533], ["P", 0.6349, 0.0788, 0.4381], ["P", 0.4697, 0.8337, 0.9151], ["O", 0.8207, 0.2822, 0.6197], ["O", 0.6076, 0.1632, 0.91], ["O", 0.2949, 0.3861, 0.4773], ["O", 0.2059, 0.7753, 0.4152], ["O", 0.0637, 0.604, 0.9771], ["Ti", 0.1391, 0.1086, 0.8651], ["P", 0.7276, 0.1842, 0.6232], ["O", 0.78, 0.0748, 0.87], ["O", 0.0335, 0.4419, 0.9273], ["O", 0.7467, 0.8367, 0.7669]]}, "definitions": "The barrier for holes is the channel's valence edge less the insulator's, and that for electrons is the insulator's conduction edge less the channel's. By our own rule, the glass's valence edge passes over one filled level for every 20 anions, which in oxides usually puts it 0.2 to 0.7 eV under the highest, and with nitrogen can put it further. Its conduction edge passes over up to as many empty levels that are spread over fewer than ten atoms.", "notes_on_the_results": {"why_null": "Most of this design's stacks have no gap, so charge can cross their interfaces and pin the line-up. The mean barriers are left null, as are those of each stack with no gap."}, "run_times": ["r²SCAN and HSE06 on the channel's crystal in our DFT code (8 atoms): 26 s on 16 vCPUs (Intel Xeon).", "melt, quench and vibrations of the glass with PET-MAD, 6 runs (102 atoms): 965 to 1,821 s each on 4 vCPUs (AMD EPYC, Intel Xeon).", "r²SCAN relaxation of the glass in our DFT code, 6 runs (102 atoms): 288 to 1,166 s each on 16 vCPUs (AMD EPYC, Intel Xeon).", "levels of the glass in our DFT code, once with HSE06 and twice with dielectric-dependent PBE0, 6 runs (102 atoms): 188 to 646 s each on 16 vCPUs (AMD EPYC, Intel Xeon).", "melt and quench of the insulator on the channel with PET-MAD, 10 runs (223 atoms): 988 to 1,651 s each on 16 vCPUs (AMD EPYC).", "r²SCAN relaxation of the stack in our DFT code, 10 runs (223 atoms): 173 to 379 s each on 16 vCPUs (AMD EPYC, Intel Xeon)."]}